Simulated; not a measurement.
{"formula": "MnPdTe6", "space_group": "R-3", "property": "relaxed structure and formation energy", "method": {"name": "r²SCAN+rVV10", "program": "dft"}, "notes": ["A learned potential took the relaxation's first steps, and DFT finished it. No distortion of lower symmetry was looked for, except any that an order of spins or orbitals brings, so the crystal may be unstable against one.", "The values with spin–orbit coupling rest on a further run, with no atom moved and the spins started along c. All the others leave it out.", "The hull is built from a list of measured and predicted phases of these elements, in the same method. Most of those were relaxed by a learned potential and then loosely by DFT, which in a few left the potential's cell as it was.", "In our tests the cohesive energies of 22 transition metals missed by 0.4 eV per atom on average, and a compound carries its elements' errors in proportion.", "The states at the Fermi level are averaged over about 0.1 eV.", "Our list of phases has no other structure of this formula, so none was compared.", "r²SCAN+rVV10 can give a metal moments that are too large, or that the real one lacks, and can choose the wrong order."], "values": {"formation_energy_eV_per_atom": -0.161, "energy_above_hull_meV_per_atom": 124, "cohesive_energy_eV_per_atom": 3.03, "band_gap_eV": 0.0, "states_at_fermi_level_per_eV_per_atom": 0.46, "unenhanced_sommerfeld_coefficient_mJ_per_K2_per_mol_of_atoms": 1.09, "density_g_per_cm3": 7.49, "volume_Å3_per_atom": 25.68, "magnetic_order": "ferromagnetic", "kind_of_order_is_decided_in_this_method": true, "net_moment_μB_per_formula_unit": 2.55, "formation_energy_with_spin_orbit_eV_per_atom": -0.163, "band_gap_with_spin_orbit_eV": 0.0, "states_at_fermi_level_with_spin_orbit_per_eV_per_atom": 0.49, "dimensions_of_bonding": 3, "is_polar": false, "nearest_neighbours_Å": {"Mn–Te": 2.64, "Pd–Te": 2.71}, "neighbours": {"Mn": "6 Te at 2.64 Å [MnTe₆ octahedron, angles 82 to 98°]", "Pd": "6 Te at 2.71 Å [PdTe₆ octahedron, angles 82 to 98°]", "Te": "1 Mn at 2.64 Å and 1 Pd at 2.71 Å (Mn–Te–Pd 122°)"}, "lowest_mixture_of_other_formulas": [{"formula": "PdTe2", "space_group": "P-3m1", "share_of_atoms": 0.375, "formation_energy_eV_per_atom": -0.349, "structure_is_from": "the Materials Project"}, {"formula": "MnTe2", "space_group": "P-3m1", "share_of_atoms": 0.375, "formation_energy_eV_per_atom": -0.41, "structure_is_by_analogy": true}, {"formula": "Te", "share_of_atoms": 0.25}], "energy_above_that_mixture_meV_per_atom": 124}, "structure": {"cell": {"a": 6.713, "c": 15.794}, "sites": [["Mn", "3a", 0, 0, 0], ["Pd", "3b", 0, 0, 0.5], ["Te", "18f", 0.0062, 0.3101, 0.7488]], "relaxed_in": "r²SCAN+rVV10", "before_relaxation": {"source": "a calculated one from the Alexandria database", "space_group": "R-3", "cell": {"a": 6.686, "c": 15.984}, "sites": [["Mn", "3a", 0, 0, 0], ["Pd", "3b", 0, 0, 0.5], ["Te", "18f", 0.0143, 0.3151, 0.7496]]}}, "notes_on_the_results": {"notes": ["Through its 6 Te, Mn shares corners with 6 Pd. Through its 6 Te, Pd shares corners with 6 Mn.", "The formation energy is relative to antiferromagnetic δ-Mn (lower in r²SCAN+rVV10 than its usual form), fcc Pd (ferromagnetic in r²SCAN+rVV10, unlike the real metal; the moments lower that metal by about 10 meV per Pd atom) and trigonal Te.", "The MnTe₂ in the mixture lies 5 meV per atom below a measured form, which is in space group Pa-3 (COD 1011352)."], "on_the_method": {"known_error": "On compounds with a large volume per atom in our tests, it missed measured formation enthalpies by 0.06 eV per atom and volumes by 1.7% on average. Its competing phases and elements may have used any of our builds. Put on one zero, their energies agreed within 0.13 meV per atom in nine of ten, but about one magnetic run in fifty ended in another state."}}, "run_times": {"relaxation_and_ground_state": ["The learned potential PET-OMat, first guess at the structure, which DFT may not use (8 atoms): 10 s on 4 vCPUs (AMD EPYC).", "r²SCAN+rVV10 single point, 2 runs (8 atoms, 4×4×4 k-mesh, spin-polarised): 9 s (light settings) and 11 s on 4 vCPUs (AMD EPYC).", "r²SCAN+rVV10 single point, 13 runs (spin-polarised): from 5 s (8 atoms, 196 k-points, light settings) to 1.8 min (32 atoms, 128 k-points) on 16 vCPUs, summing to 4.5 min.", "r²SCAN+rVV10 relaxation, 3 runs (spin-polarised): from 26 s (8 atoms, 6×6×6 k-mesh, 6 steps) to 66 s (32 atoms, 64 k-points, 6 steps) on 16 vCPUs (AMD EPYC), summing to 2.3 min.", "r²SCAN+rVV10 single point with band energies (8 atoms, 8×8×8 k-mesh, bands at 172 k-points, spin-polarised): 18 s on 16 vCPUs (AMD EPYC).", "r²SCAN+rVV10 single point with density of states (8 atoms, 98 k-points, 784-point k-mesh for the density of states, spin-polarised): 14 s on 16 vCPUs (AMD EPYC).", "r²SCAN+rVV10+SOC single point with density of states (8 atoms, 98 k-points, 784-point k-mesh for the density of states): 41 s on 16 vCPUs (Intel Xeon).", "Together these used 2.2 vCPU-hours."]}}